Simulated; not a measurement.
{"formula": "Tl5BiF8", "space_group": "R-3m", "property": "Bader charges", "method": {"name": "r²SCAN, with Bader's analysis of the density", "program": "our DFT code", "known_error": "In our tests on over 100 crystals, our DFT code's and VASP's mean charges of an element differed by 0.01 e in the median, and by about 0.3 e at most, in perchlorates, where our DFT code's match a calculation with all the electrons."}, "notes": ["A Bader charge is not an oxidation state: in a salt it's usually smaller, and in an alloy it also counts how the atoms share the space.", "Our own script averages the atoms' charges, and gives any maximum of the density on a bond between two like atoms of a non-metal or metalloid to those atoms.", "The values leave out spin–orbit coupling.", "The remaining notes are on the crystal's structure and ground state.", "Without spin–orbit coupling, the gap in r²SCAN of a compound of Pb, Bi or Po can be far wider than the real one, as it is in PbTe and Bi₂Te₃.", "With spin–orbit coupling a gap in r²SCAN is usually too narrow, so it needn't be nearer the real one than the gap without."], "values": {"mean_charges_e": {"Tl": 0.85, "Bi": 2.21, "F": -0.81}, "mean_basin_volumes_Å3": {"Tl": 34.1, "Bi": 17.7, "F": 18.1}}, "structure": {"cell": {"a": 7.82, "c": 19.325}, "sites": [["Tl", "6c", 0, 0, 0.3703], ["Tl", "9d", 0.5, 0, 0.5], ["Bi", "3a", 0, 0, 0], ["F", "6c", 0, 0, 0.2452], ["F", "18h", 0.1364, 0.8636, 0.0688]], "relaxed_in": "r²SCAN", "starting_structure": "a calculated one from the Alexandria database"}, "ground_state": {"method": "r²SCAN", "program": "our DFT code", "energy_above_hull_meV_per_atom": 85, "magnetic_order": "none"}, "notes_on_the_results": {"notes": ["The basins leave out 2% of the cell, where the density is under 0.001 electrons per bohr³.", "The remaining notes are on the crystal's structure and ground state.", "The crystal's relaxation began in space group C2/m with 14 atoms in the primitive cell, and ended within 0.03 Å of the higher symmetry of space group R-3m."]}, "run_times": {"this_property": ["Our DFT code, r²SCAN single point with Bader charges (14 atoms, 5×5×5 k-mesh): 10 s on 16 vCPUs (Intel Xeon)."]}}